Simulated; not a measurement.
{"formula": "TlNpSn2I8", "space_group": "P2/m", "property": "electric field gradients and quadrupole couplings", "method": {"name": "r²SCAN+U (U = 1 eV on Np)", "program": "dft", "known_error": "In our tests on 74 crystals, none a known magnet or with a U, 83 quadrupole couplings lay typically 10% from the measured ones, but small ones can be far off, and in four salts with nearly degenerate d orbitals Fe's Mössbauer splittings were mostly 1.6 to 3 times too large."}, "notes": ["The gradients are for atoms at rest. Vzz is the tensor's principal value of largest size. A coupling is the size of eQVzz/h, for the isotope's tabulated quadrupole moment Q (Stone, IAEA, INDC(NDS)-0833, 2021). A site's number counts its element's sites in the structure's order.", "Spin–orbit coupling is left out, which can move the gradients at and beside Tl, Np, Sn and I. In our tests it moved some heavy elements' by next to nothing, and Bi's in Bi₂Se₃ by over half.", "We haven't compared a gradient at Tl with measurement, so the known error doesn't cover it.", "The gradients are those of the magnetic state, whose order, uneven filling of the orbitals or slight distortion can give a site a gradient or an asymmetry that the structure's symmetry forbids. Where it makes a site's atoms differ, the largest is given. An NQR line leaves out the hyperfine field of that order, which would split it.", "The remaining notes are on the crystal's structure and ground state.", "The ground state's moments on neptunium are the spins alone, without the orbital moments that spin–orbit coupling brings. The real moments on neptunium, and their order, may be quite different, or they may vanish.", "With spin–orbit coupling a gap in r²SCAN+U is usually too narrow, so it needn't be nearer the real one than the gap without.", "r²SCAN+U can choose the wrong magnetic order, or give one to a crystal that really has none."], "caution": "The crystal's structure or ground state is in some doubt; see the notes after the results.", "structure": {"cell": {"a": 7.391, "b": 9.483, "c": 7.775, "beta": 90.91}, "sites": [["Tl", "1a", 0, 0, 0], ["Np", "1b", 0, 0.5, 0], ["Sn", "2l", 0.5, 0.2454, 0.5], ["I", "2m", 0.2673, 0, 0.6366], ["I", "2n", 0.2409, 0.5, 0.6675], ["I", "4o", 0.2577, 0.2699, 0.1565]], "relaxed_in": "r²SCAN+U (U = 1 eV on Np)", "starting_structure": "a calculated one from the Alexandria database"}, "values": {"sites": {"Tl": {"Vzz_1e21_V_per_m2": 5.41, "asymmetry": 0.71}, "Np": {"Vzz_1e21_V_per_m2": null}, "Sn": {"Vzz_1e21_V_per_m2": -3.05, "asymmetry": 0.47}, "I1": {"Vzz_1e21_V_per_m2": -31.8, "asymmetry": 0.26, "Vzz_axis": "at 87° to its shortest bond (to Sn)", "isotope": "127I", "quadrupole_coupling_size_MHz": 528, "highest_NQR_line_MHz": 156}, "I2": {"Vzz_1e21_V_per_m2": -24.4, "asymmetry": 0.49, "Vzz_axis": "at 80° to its shortest bond (to Np)", "isotope": "127I", "quadrupole_coupling_size_MHz": 406, "highest_NQR_line_MHz": 117}, "I3": {"Vzz_1e21_V_per_m2": 24.9, "asymmetry": 0.64, "Vzz_axis": "towards a neighbouring Sn", "isotope": "127I", "quadrupole_coupling_size_MHz": 415, "highest_NQR_line_MHz": 116}}}, "ground_state": {"method": "r²SCAN+U", "program": "dft", "energy_above_hull_meV_per_atom": 43, "magnetic_order": "ferromagnetic", "kind_of_order_is_decided_in_this_method": false}, "notes_on_the_results": {"notes": ["In 10²¹ V/m², Vzz comes out as −8.65 (asymmetry 0.07) at Np. That isn't given as a value, since the f shell may be partly filled, and this calculation can't be relied on for which of its orbitals are filled.", "By Löwdin's projections, I1's p orbital along the axis of Vzz holds 1.92 electrons, and the two across it 1.66 each on average; I2's p orbital along the axis of Vzz holds 1.89 electrons, and the two across it 1.71 each on average; I3's p orbital along the axis of Vzz holds 1.63 electrons, and the two across it 1.82 each on average. These counts move charge from anions to cations, so they compare only between sites with like neighbours, and to about 0.03 electron. In our tests such counts followed large changes of a gradient, but not always those of about 10%.", "The remaining notes are on the crystal's structure and ground state.", "The magnetic order is undecided, since the lowest states are too close to rank with confidence. The spins lie 7.4 Å or more apart and hardly couple, so they would be paramagnetic at all but the lowest temperatures.", "The gap depends on the order: in r²SCAN+U and on the same k-points, another state, with opposed spins and no net moment, has a gap that is 0.17 eV wider.", "The electrons with a U may settle in several states, and this is the lowest that a search found in this cell."]}, "run_times": {"this_property": ["r²SCAN+U single point with electric field gradients (12 atoms, 90 k-points, spin-polarised): 96 s on 16 vCPUs (Intel Xeon).", "r²SCAN+U single point (12 atoms, 90 k-points, spin-polarised): 2.2 min on 16 vCPUs (Intel Xeon).", "Together these used 61 vCPU-minutes."]}}